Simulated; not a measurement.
{"material": "amorphous Sc₀.₉Si₀.₁O₁.₅₅ on Ge", "family": "amorphous insulators on silicon, germanium and other cubic channels", "design": {"channel": "Ge", "host": "Sc", "guest": "Si", "share": 0.1, "nitrogen": 0}, "what": "one periodic stack of amorphous Sc₀.₉Si₀.₁O₁.₅₅ and Ge(001), with two interfaces", "formula": "Sc46Ge88O95Si5", "method": "A stack is periodic, with two abrupt interfaces on Ge(001), and has no native oxide, interlayer, hydrogen or fixed charge. The insulator has just enough extra anions to take the electrons of the faces' cut bonds. The insulator was melted and quenched between the faces by the learned potential PET-MAD, with every mass set to 25 u, under restraints that keep the channel whole, its back bonds free of anions, the anions apart and the film unpolarised. Then r²SCAN relaxed it for up to about eight steps at one k-point, with the channel's inner planes held, and lined up the two sides by the potentials at their atoms. The insulator's edges are medians over 6 cells of the glass alone, which PET-MAD quenched and r²SCAN relaxed. They are from PBE0 with 1/ε∞ of exact exchange, in one snapshot of PET-MAD's zero-point and 300 K vibrations. The channel's edges are HSE06's at r²SCAN's lattice, with the valence edge raised as spin–orbit coupling raises r²SCAN's. The code is our DFT code, but for the channel's lattice and spin–orbit shift and the glass's ε∞, which are VASP's.", "check_against_measurements": {"summary": "This method failed its check, against internal photoemission from one group on 12 channels and photoemission from seven groups on silicon. Between channels, a change in the insulator's conduction edge over the channel's valence edge was 0.68 eV off (root mean square), where 0.5 was allowed and predicting no change gives 0.70. A change of insulator was 0.69 eV off for electrons, against 0.64, and 0.87 for holes, against 0.92. Without silica, both were about twice as far off as predicting no change. Against internal photoemission, the conduction edges of insulators other than silica lay 0.5 eV too low on silicon, on average, and 0.5 eV too high on germanium. Barriers for holes were 0.7 eV too high on average, and Al₂O₃'s and HfO₂'s on silicon 0.9 to 2.3 eV too high. Nine of the alloy channels weren't compared, SiGe among them. The channel's gap, which the barrier for electrons subtracts, is unchecked, as are the density, the permittivity and the bonds.", "properties": {}}, "caveats": ["The potential feels no long-range field, and it sets where the ions near the interface end up, and so the interface's dipole. Melting eight pairs again in r²SCAN moved their mean barriers by up to 0.7 eV, and the standard errors leave that out.", "A stack has a gap if r²SCAN gives it over 0.3 eV at its one k-point. The others are averaged in, and the mean is unsound if they are the majority.", "By our own rule, a cell is partly crystallised if its cations' strongest Bragg peak is over half a perfect crystal's. Glassy ones have 0.15 to 0.4 of it, and some lie between.", "The hybrid's gaps of these glasses can miss those of real films by about 2 eV either way. Silica's is 9.9 eV against a measured 8.9 (Afanas'ev and Stesmans, 2000)."], "this_stack": {"electron_barrier_ev": 2.667, "hole_barrier_ev": 2.879, "r2scan_gap_at_one_k_point_ev": 0.76}, "mean_of_all_stacks": {"electron_barrier_ev": 2.88, "hole_barrier_ev": 2.667, "percent_with_a_gap": 100.0}, "partly_crystallised": false, "strongest_bragg_peak_of_the_cations": 0.183, "mean_atom_of_the_channel_faces": {"bonds_to_insulator_anions": 2.125, "bonds_to_insulator_cations": 0.0, "bonds_along_the_face": 0.0, "share_with_under_four_bonds": 0.0}, "largest_force_left_ev_angstrom": 0.888, "quench_ps": 13.8, "structure_from_learned_potential": {"lattice_angstrom": [[11.361, 0.0, 0.0], [0.0, 11.361, 0.0], [0.0, 0.0, 32.568]], "sites_fractional": [["Ge", 0.9746, 0.9807, 0.4357], ["Ge", 0.2752, 0.2838, 0.4366], ["Ge", 0.0217, 0.5265, 0.4461], ["Ge", 0.2361, 0.7378, 0.4383], ["Ge", 0.5517, 0.0269, 0.4399], ["Ge", 0.7355, 0.2542, 0.4343], ["Ge", 0.4942, 0.4859, 0.4364], ["Ge", 0.7737, 0.7673, 0.4365], ["Ge", 0.1247, 0.3863, 0.3961], ["Ge", 0.3854, 0.126, 0.3986], ["Ge", 0.1225, 0.8737, 0.394], ["Ge", 0.3795, 0.6303, 0.395], ["Ge", 0.6203, 0.375, 0.3887], ["Ge", 0.875, 0.1324, 0.3941], ["Ge", 0.6352, 0.8802, 0.3925], ["Ge", 0.8843, 0.6238, 0.3952], ["Ge", 0.0041, 0.2548, 0.3514], ["Ge", 0.2527, 0.0034, 0.3528], ["Ge", 0.0018, 0.7496, 0.3492], ["Ge", 0.2526, 0.5052, 0.3505], ["Ge", 0.4963, 0.2464, 0.3485], ["Ge", 0.7562, 0.0056, 0.3486], ["Ge", 0.5032, 0.754, 0.3508], ["Ge", 0.7528, 0.5038, 0.3503], ["Ge", 0.125, 0.125, 0.3052], ["Ge", 0.375, 0.375, 0.3052], ["Ge", 0.125, 0.625, 0.3052], ["Ge", 0.375, 0.875, 0.3052], ["Ge", 0.625, 0.125, 0.3052], ["Ge", 0.875, 0.375, 0.3052], ["Ge", 0.625, 0.625, 0.3052], ["Ge", 0.875, 0.875, 0.3052], ["Ge", 0.0, 0.0, 0.2616], ["Ge", 0.25, 0.25, 0.2616], ["Ge", 0.0, 0.5, 0.2616], ["Ge", 0.25, 0.75, 0.2616], ["Ge", 0.5, 0.0, 0.2616], ["Ge", 0.75, 0.25, 0.2616], ["Ge", 0.5, 0.5, 0.2616], ["Ge", 0.75, 0.75, 0.2616], ["Ge", 0.125, 0.375, 0.218], ["Ge", 0.375, 0.125, 0.218], ["Ge", 0.125, 0.875, 0.218], ["Ge", 0.375, 0.625, 0.218], ["Ge", 0.625, 0.375, 0.218], ["Ge", 0.875, 0.125, 0.218], ["Ge", 0.625, 0.875, 0.218], ["Ge", 0.875, 0.625, 0.218], ["Ge", 0.0, 0.25, 0.1744], ["Ge", 0.25, 0.0, 0.1744], ["Ge", 0.0, 0.75, 0.1744], ["Ge", 0.25, 0.5, 0.1744], ["Ge", 0.5, 0.25, 0.1744], ["Ge", 0.75, 0.0, 0.1744], ["Ge", 0.5, 0.75, 0.1744], ["Ge", 0.75, 0.5, 0.1744], ["Ge", 0.125, 0.125, 0.1308], ["Ge", 0.375, 0.375, 0.1308], ["Ge", 0.125, 0.625, 0.1308], ["Ge", 0.375, 0.875, 0.1308], ["Ge", 0.625, 0.125, 0.1308], ["Ge", 0.875, 0.375, 0.1308], ["Ge", 0.625, 0.625, 0.1308], ["Ge", 0.875, 0.875, 0.1308], ["Ge", 0.0136, 0.9877, 0.0865], ["Ge", 0.2493, 0.2479, 0.0838], ["Ge", 0.0026, 0.4964, 0.0856], ["Ge", 0.2513, 0.7542, 0.0868], ["Ge", 0.4951, 0.9999, 0.0853], ["Ge", 0.7515, 0.2529, 0.0877], ["Ge", 0.5004, 0.504, 0.0868], ["Ge", 0.7574, 0.7456, 0.0863], ["Ge", 0.1221, 0.3694, 0.0385], ["Ge", 0.3774, 0.1288, 0.0369], ["Ge", 0.1604, 0.8931, 0.0395], ["Ge", 0.3856, 0.6378, 0.043], ["Ge", 0.638, 0.3944, 0.0449], ["Ge", 0.8849, 0.1216, 0.0492], ["Ge", 0.6245, 0.8696, 0.0455], ["Ge", 0.8934, 0.6318, 0.0407], ["Ge", 0.9572, 0.263, 0.9974], ["Ge", 0.2698, 0.0654, 0.9724], ["Ge", 0.0564, 0.7324, 0.0013], ["Ge", 0.2552, 0.5132, 0.0032], ["Ge", 0.5375, 0.2497, 0.0029], ["Ge", 0.7411, 0.0136, 0.0098], ["Ge", 0.5292, 0.7424, 0.9944], ["Ge", 0.7614, 0.516, 0.9965], ["O", 0.5955, 0.9139, 0.7398], ["O", 0.9095, 0.9938, 0.8164], ["O", 0.4273, 0.5061, 0.7234], ["Sc", 0.065, 0.4851, 0.5509], ["O", 0.6609, 0.8301, 0.6587], ["Sc", 0.4356, 0.3224, 0.7158], ["O", 0.9055, 0.9398, 0.6368], ["Sc", 0.3073, 0.3321, 0.6162], ["O", 0.5765, 0.2003, 0.7188], ["O", 0.6488, 0.8001, 0.5715], ["Sc", 0.2751, 0.0727, 0.6729], ["O", 0.3709, 0.401, 0.4585], ["Sc", 0.0353, 0.6768, 0.7378], ["O", 0.8632, 0.8834, 0.4599], ["O", 0.0637, 0.4007, 0.9385], ["O", 0.964, 0.5071, 0.4966], ["O", 0.1545, 0.6163, 0.9779], ["Sc", 0.6324, 0.3863, 0.8553], ["O", 0.765, 0.9906, 0.9572], ["O", 0.4642, 0.3428, 0.8635], ["O", 0.7323, 0.8375, 0.8061], ["O", 0.3224, 0.4691, 0.9557], ["O", 0.8821, 0.6646, 0.8349], ["O", 0.7234, 0.0773, 0.8865], ["Sc", 0.1103, 0.9072, 0.9245], ["Sc", 0.7932, 0.1481, 0.8352], ["Sc", 0.3844, 0.8649, 0.8959], ["Sc", 0.7146, 0.2147, 0.7542], ["Sc", 0.5393, 0.8876, 0.6169], ["Sc", 0.546, 0.7366, 0.7422], ["O", 0.9278, 0.5532, 0.7652], ["Si", 0.0702, 0.3754, 0.6865], ["Sc", 0.7953, 0.0479, 0.6076], ["Sc", 0.7731, 0.84, 0.5309], ["O", 0.1682, 0.8245, 0.6009], ["Si", 0.1402, 0.9665, 0.7528], ["O", 0.2165, 0.6816, 0.7209], ["Sc", 0.4438, 0.5643, 0.6659], ["Sc", 0.6719, 0.6497, 0.9181], ["O", 0.4662, 0.7925, 0.7961], ["O", 0.5452, 0.9447, 0.4853], ["O", 0.8429, 0.3692, 0.9855], ["O", 0.9319, 0.2162, 0.943], ["O", 0.339, 0.3318, 0.7714], ["O", 0.2809, 0.161, 0.6116], ["O", 0.6321, 0.6268, 0.9811], ["Sc", 0.1249, 0.2368, 0.9194], ["O", 0.7544, 0.3106, 0.8929], ["O", 0.7313, 0.5259, 0.5531], ["O", 0.0257, 0.6955, 0.6697], ["Sc", 0.6311, 0.0251, 0.6949], ["Sc", 0.2222, 0.7257, 0.8347], ["O", 0.1052, 0.0723, 0.5668], ["Sc", 0.0852, 0.9987, 0.8352], ["Sc", 0.3817, 0.4751, 0.5244], ["Sc", 0.9964, 0.8041, 0.6138], ["O", 0.1349, 0.8716, 0.7909], ["O", 0.6258, 0.037, 0.6307], ["O", 0.6156, 0.615, 0.7867], ["O", 0.3191, 0.0381, 0.5355], ["Sc", 0.7494, 0.5133, 0.4963], ["O", 0.9954, 0.9185, 0.8811], ["Sc", 0.6541, 0.9278, 0.9114], ["Sc", 0.2632, 0.9758, 0.5907], ["O", 0.2386, 0.3699, 0.8871], ["Sc", 0.9583, 0.0787, 0.6819], ["O", 0.6032, 0.5576, 0.8734], ["O", 0.8143, 0.0128, 0.5475], ["O", 0.1422, 0.3468, 0.6443], ["O", 0.3976, 0.8408, 0.5725], ["O", 0.6893, 0.2983, 0.8073], ["Sc", 0.583, 0.926, 0.805], ["Sc", 0.2851, 0.7832, 0.6791], ["O", 0.4275, 0.3847, 0.6549], ["O", 0.6036, 0.6136, 0.6408], ["O", 0.6997, 0.0735, 0.7906], ["O", 0.9636, 0.4673, 0.6739], ["O", 0.5247, 0.9357, 0.8679], ["O", 0.7468, 0.7933, 0.8958], ["Sc", 0.7889, 0.6602, 0.7769], ["O", 0.1361, 0.6261, 0.7899], ["Sc", 0.4008, 0.9004, 0.5142], ["Sc", 0.3943, 0.3337, 0.921], ["O", 0.546, 0.2866, 0.9496], ["O", 0.9361, 0.8202, 0.5543], ["Sc", 0.8398, 0.9451, 0.7624], ["O", 0.0746, 0.1796, 0.8628], ["Sc", 0.4927, 0.6414, 0.8293], ["O", 0.2352, 0.9394, 0.7164], ["O", 0.8236, 0.6503, 0.643], ["O", 0.2125, 0.2369, 0.4816], ["Sc", 0.2361, 0.1985, 0.5381], ["Sc", 0.8932, 0.3999, 0.9194], ["Sc", 0.0717, 0.1987, 0.6108], ["O", 0.5545, 0.5147, 0.4854], ["O", 0.2997, 0.7948, 0.4826], ["O", 0.3011, 0.2122, 0.706], ["O", 0.0091, 0.9841, 0.7323], ["O", 0.1569, 0.4297, 0.7217], ["O", 0.0402, 0.0289, 0.4803], ["O", 0.7963, 0.5389, 0.9409], ["O", 0.9225, 0.2337, 0.8046], ["O", 0.3724, 0.9439, 0.6444], ["Sc", 0.0068, 0.5502, 0.8221], ["Sc", 0.1835, 0.2564, 0.752], ["O", 0.4484, 0.5892, 0.5646], ["Sc", 0.9877, 0.9862, 0.5348], ["O", 0.3687, 0.7091, 0.8724], ["O", 0.1088, 0.3182, 0.5637], ["O", 0.7012, 0.6696, 0.7149], ["O", 0.2246, 0.5541, 0.5437], ["Sc", 0.175, 0.5188, 0.9162], ["O", 0.1236, 0.6213, 0.8708], ["O", 0.0276, 0.2512, 0.7074], ["O", 0.3068, 0.6396, 0.6371], ["O", 0.7908, 0.075, 0.714], ["O", 0.9717, 0.3983, 0.8602], ["O", 0.6559, 0.1445, 0.9942], ["O", 0.4442, 0.734, 0.6933], ["O", 0.3016, 0.9289, 0.9481], ["O", 0.3564, 0.3323, 0.5555], ["O", 0.6399, 0.147, 0.4569], ["O", 0.1332, 0.3464, 0.8072], ["Sc", 0.2722, 0.5416, 0.752], ["O", 0.119, 0.073, 0.9543], ["O", 0.1642, 0.0904, 0.7784], ["O", 0.9006, 0.7833, 0.7517], ["O", 0.9035, 0.1733, 0.628], ["O", 0.5355, 0.8012, 0.942], ["O", 0.1335, 0.6323, 0.4572], ["O", 0.1132, 0.0673, 0.6539], ["Sc", 0.317, 0.3839, 0.8291], ["Sc", 0.8638, 0.8304, 0.8511], ["Sc", 0.6151, 0.6234, 0.5781], ["Si", 0.0246, 0.2878, 0.8327], ["Si", 0.9556, 0.5878, 0.6472], ["O", 0.3466, 0.5499, 0.8122], ["O", 0.0157, 0.7937, 0.9549], ["O", 0.2989, 0.1935, 0.9388], ["O", 0.7786, 0.3554, 0.4709], ["Sc", 0.7447, 0.1779, 0.9352], ["O", 0.2197, 0.8953, 0.8697], ["Sc", 0.293, 0.6875, 0.5804], ["O", 0.0042, 0.5799, 0.6004], ["O", 0.7415, 0.703, 0.4854], ["Si", 0.702, 0.6944, 0.6663]]}, "structure_after_r2scan": {"lattice_angstrom": [[11.361, 0.0, 0.0], [0.0, 11.361, 0.0], [0.0, 0.0, 32.568]], "sites_fractional": [["Ge", 0.9918, 0.9981, 0.4372], ["Ge", 0.2728, 0.2888, 0.4351], ["Ge", 0.0113, 0.5202, 0.4421], ["Ge", 0.2257, 0.7268, 0.436], ["Ge", 0.5372, 0.0277, 0.4375], ["Ge", 0.7248, 0.2512, 0.4356], ["Ge", 0.4907, 0.4877, 0.4329], ["Ge", 0.7859, 0.7819, 0.4382], ["Ge", 0.122, 0.3851, 0.3939], ["Ge", 0.3799, 0.1287, 0.3972], ["Ge", 0.1239, 0.8763, 0.3943], ["Ge", 0.3754, 0.6301, 0.3936], ["Ge", 0.617, 0.3726, 0.3879], ["Ge", 0.8739, 0.1365, 0.396], ["Ge", 0.6364, 0.8839, 0.3942], ["Ge", 0.8785, 0.6296, 0.3946], ["Ge", 0.002, 0.2526, 0.3502], ["Ge", 0.2522, 0.0024, 0.3512], ["Ge", 0.0017, 0.7517, 0.3489], ["Ge", 0.2515, 0.5049, 0.349], ["Ge", 0.4951, 0.2459, 0.3472], ["Ge", 0.7577, 0.0064, 0.3492], ["Ge", 0.5049, 0.7546, 0.3507], ["Ge", 0.7505, 0.5029, 0.3496], ["Ge", 0.125, 0.125, 0.3052], ["Ge", 0.375, 0.375, 0.3052], ["Ge", 0.125, 0.625, 0.3052], ["Ge", 0.375, 0.875, 0.3052], ["Ge", 0.625, 0.125, 0.3052], ["Ge", 0.875, 0.375, 0.3052], ["Ge", 0.625, 0.625, 0.3052], ["Ge", 0.875, 0.875, 0.3052], ["Ge", 0.0, 0.0, 0.2616], ["Ge", 0.25, 0.25, 0.2616], ["Ge", 0.0, 0.5, 0.2616], ["Ge", 0.25, 0.75, 0.2616], ["Ge", 0.5, 0.0, 0.2616], ["Ge", 0.75, 0.25, 0.2616], ["Ge", 0.5, 0.5, 0.2616], ["Ge", 0.75, 0.75, 0.2616], ["Ge", 0.125, 0.375, 0.218], ["Ge", 0.375, 0.125, 0.218], ["Ge", 0.125, 0.875, 0.218], ["Ge", 0.375, 0.625, 0.218], ["Ge", 0.625, 0.375, 0.218], ["Ge", 0.875, 0.125, 0.218], ["Ge", 0.625, 0.875, 0.218], ["Ge", 0.875, 0.625, 0.218], ["Ge", 0.0, 0.25, 0.1744], ["Ge", 0.25, 0.0, 0.1744], ["Ge", 0.0, 0.75, 0.1744], ["Ge", 0.25, 0.5, 0.1744], ["Ge", 0.5, 0.25, 0.1744], ["Ge", 0.75, 0.0, 0.1744], ["Ge", 0.5, 0.75, 0.1744], ["Ge", 0.75, 0.5, 0.1744], ["Ge", 0.125, 0.125, 0.1308], ["Ge", 0.375, 0.375, 0.1308], ["Ge", 0.125, 0.625, 0.1308], ["Ge", 0.375, 0.875, 0.1308], ["Ge", 0.625, 0.125, 0.1308], ["Ge", 0.875, 0.375, 0.1308], ["Ge", 0.625, 0.625, 0.1308], ["Ge", 0.875, 0.875, 0.1308], ["Ge", 0.0119, 0.989, 0.086], ["Ge", 0.2465, 0.2489, 0.0838], ["Ge", 0.9993, 0.4983, 0.085], ["Ge", 0.2488, 0.7555, 0.0866], ["Ge", 0.4911, 0.0016, 0.0856], ["Ge", 0.7493, 0.2527, 0.0869], ["Ge", 0.499, 0.504, 0.0872], ["Ge", 0.7548, 0.7478, 0.0862], ["Ge", 0.1154, 0.3658, 0.0378], ["Ge", 0.3704, 0.1275, 0.036], ["Ge", 0.1568, 0.8929, 0.0379], ["Ge", 0.3746, 0.6297, 0.0433], ["Ge", 0.6334, 0.3942, 0.044], ["Ge", 0.8761, 0.1139, 0.0472], ["Ge", 0.6155, 0.8677, 0.0457], ["Ge", 0.8887, 0.6346, 0.0395], ["Ge", 0.9416, 0.2524, 0.9949], ["Ge", 0.2557, 0.0625, 0.9723], ["Ge", 0.0535, 0.7326, 0.9995], ["Ge", 0.2448, 0.5085, 0.0011], ["Ge", 0.5296, 0.2495, 0.0031], ["Ge", 0.7258, 0.0115, 0.0081], ["Ge", 0.5159, 0.7343, 0.9969], ["Ge", 0.7564, 0.5148, 0.9972], ["O", 0.5504, 0.8679, 0.7398], ["O", 0.8544, 0.9451, 0.8127], ["O", 0.3748, 0.4523, 0.7219], ["Sc", 0.0104, 0.431, 0.5491], ["O", 0.6021, 0.7804, 0.6622], ["Sc", 0.3833, 0.27, 0.7127], ["O", 0.8278, 0.9101, 0.6409], ["Sc", 0.2572, 0.2731, 0.6185], ["O", 0.5162, 0.1424, 0.7152], ["O", 0.5923, 0.7523, 0.5745], ["Sc", 0.2147, 0.0162, 0.6735], ["O", 0.3759, 0.3975, 0.4583], ["Sc", 0.9772, 0.6128, 0.7321], ["O", 0.8921, 0.8873, 0.4602], ["O", 0.0497, 0.3988, 0.9347], ["O", 0.9456, 0.4924, 0.4912], ["O", 0.1472, 0.6143, 0.9757], ["Sc", 0.612, 0.3837, 0.8453], ["O", 0.723, 0.9856, 0.955], ["O", 0.4495, 0.3256, 0.8572], ["O", 0.6893, 0.787, 0.8043], ["O", 0.312, 0.4615, 0.9541], ["O", 0.841, 0.6268, 0.8356], ["O", 0.6703, 0.0666, 0.8851], ["Sc", 0.0821, 0.9183, 0.9206], ["Sc", 0.7462, 0.1205, 0.8338], ["Sc", 0.3438, 0.8303, 0.8962], ["Sc", 0.6477, 0.1587, 0.7528], ["Sc", 0.4874, 0.8397, 0.6169], ["Sc", 0.4926, 0.6976, 0.7396], ["O", 0.8801, 0.5031, 0.7678], ["Si", 0.0247, 0.3396, 0.6839], ["Sc", 0.7405, 0.012, 0.6036], ["Sc", 0.7513, 0.7532, 0.5463], ["O", 0.1489, 0.7818, 0.6072], ["Si", 0.0829, 0.9201, 0.7511], ["O", 0.1499, 0.621, 0.7104], ["Sc", 0.3968, 0.5148, 0.6651], ["Sc", 0.6412, 0.6307, 0.9192], ["O", 0.4258, 0.741, 0.7963], ["O", 0.5005, 0.951, 0.4814], ["O", 0.8511, 0.3793, 0.9882], ["O", 0.8943, 0.2116, 0.9422], ["O", 0.3035, 0.2647, 0.7703], ["O", 0.2153, 0.1038, 0.6153], ["O", 0.6207, 0.6225, 0.9835], ["Sc", 0.1253, 0.2403, 0.9202], ["O", 0.7241, 0.306, 0.8892], ["O", 0.7152, 0.5643, 0.5475], ["O", 0.977, 0.6784, 0.6562], ["Sc", 0.5813, 0.9704, 0.6914], ["Sc", 0.1696, 0.7084, 0.8334], ["O", 0.0443, 0.9999, 0.5694], ["Sc", 0.021, 0.9896, 0.8301], ["Sc", 0.3034, 0.4133, 0.5233], ["Sc", 0.9766, 0.8279, 0.6199], ["O", 0.0791, 0.8408, 0.7932], ["O", 0.5753, 0.9893, 0.6278], ["O", 0.5816, 0.5463, 0.7968], ["O", 0.2681, 0.0106, 0.5336], ["Sc", 0.7465, 0.516, 0.4909], ["O", 0.9553, 0.9082, 0.8794], ["Sc", 0.6141, 0.9112, 0.911], ["Sc", 0.225, 0.9363, 0.5887], ["O", 0.2291, 0.3624, 0.8855], ["Sc", 0.896, 0.0445, 0.6815], ["O", 0.5554, 0.5342, 0.8802], ["O", 0.7721, 0.9449, 0.5476], ["O", 0.0864, 0.3063, 0.6399], ["O", 0.3574, 0.8093, 0.5697], ["O", 0.6709, 0.2616, 0.803], ["Sc", 0.5408, 0.8793, 0.8057], ["Sc", 0.2239, 0.729, 0.6708], ["O", 0.3831, 0.3369, 0.6527], ["O", 0.5506, 0.5691, 0.6365], ["O", 0.6423, 0.0311, 0.7935], ["O", 0.9399, 0.4593, 0.6781], ["O", 0.4847, 0.8941, 0.867], ["O", 0.7104, 0.7776, 0.8954], ["Sc", 0.7424, 0.6126, 0.7797], ["O", 0.0904, 0.5974, 0.7856], ["Sc", 0.3727, 0.886, 0.5133], ["Sc", 0.3887, 0.3321, 0.9174], ["O", 0.5356, 0.2733, 0.9483], ["O", 0.922, 0.7805, 0.5619], ["Sc", 0.7875, 0.8896, 0.7591], ["O", 0.0803, 0.1587, 0.8672], ["Sc", 0.4427, 0.5962, 0.8323], ["O", 0.1746, 0.8815, 0.7152], ["O", 0.7698, 0.5992, 0.6462], ["O", 0.2058, 0.2697, 0.4834], ["Sc", 0.1587, 0.1504, 0.5255], ["Sc", 0.8723, 0.3859, 0.9192], ["Sc", 0.0203, 0.1453, 0.6081], ["O", 0.5788, 0.5363, 0.4727], ["O", 0.2765, 0.7775, 0.483], ["O", 0.2436, 0.1673, 0.7003], ["O", 0.9512, 0.9399, 0.7313], ["O", 0.1179, 0.3793, 0.72], ["O", 0.0407, 0.0457, 0.4861], ["O", 0.7732, 0.5263, 0.9407], ["O", 0.9154, 0.1631, 0.8168], ["O", 0.3288, 0.9021, 0.6457], ["Sc", 0.9716, 0.5161, 0.8218], ["Sc", 0.1414, 0.2152, 0.7505], ["O", 0.3977, 0.5416, 0.5525], ["Sc", 0.9377, 0.9315, 0.5278], ["O", 0.3122, 0.6677, 0.8743], ["O", 0.0399, 0.2533, 0.5568], ["O", 0.6342, 0.6097, 0.7146], ["O", 0.1661, 0.5066, 0.5454], ["Sc", 0.1644, 0.5177, 0.9125], ["O", 0.0773, 0.5989, 0.868], ["O", 0.9721, 0.216, 0.7025], ["O", 0.2748, 0.5919, 0.6302], ["O", 0.734, 0.0325, 0.7152], ["O", 0.9466, 0.3642, 0.8599], ["O", 0.6558, 0.1536, 0.9976], ["O", 0.3801, 0.6828, 0.6951], ["O", 0.2773, 0.9319, 0.9433], ["O", 0.2902, 0.2805, 0.5594], ["O", 0.6319, 0.1397, 0.4564], ["O", 0.1017, 0.3128, 0.8056], ["Sc", 0.2228, 0.5065, 0.7485], ["O", 0.1035, 0.0833, 0.9568], ["O", 0.1137, 0.0494, 0.772], ["O", 0.8467, 0.7272, 0.7452], ["O", 0.8526, 0.1347, 0.6254], ["O", 0.5029, 0.783, 0.9439], ["O", 0.1287, 0.6161, 0.4548], ["O", 0.0468, 0.9951, 0.6523], ["Sc", 0.2923, 0.3418, 0.8252], ["Sc", 0.8284, 0.7969, 0.8505], ["Sc", 0.5586, 0.5811, 0.5728], ["Si", 0.0083, 0.2523, 0.8372], ["Si", 0.9084, 0.5597, 0.6415], ["O", 0.3064, 0.5055, 0.8073], ["O", 0.0117, 0.7955, 0.9533], ["O", 0.2944, 0.1928, 0.9399], ["O", 0.7607, 0.3447, 0.4755], ["Sc", 0.7028, 0.175, 0.9317], ["O", 0.1842, 0.8666, 0.8694], ["Sc", 0.252, 0.6463, 0.5747], ["O", 0.9392, 0.5069, 0.5973], ["O", 0.7579, 0.7095, 0.4853], ["Si", 0.6463, 0.6431, 0.6663]]}, "definitions": "The barrier for holes is the channel's valence edge less the insulator's, and that for electrons is the insulator's conduction edge less the channel's. By our own rule, the glass's valence edge passes over one filled level for every 20 anions, which in oxides usually puts it 0.2 to 0.7 eV under the highest, and with nitrogen can put it further. Its conduction edge passes over up to as many empty levels that are spread over fewer than ten atoms.", "run_times": ["r²SCAN and HSE06 on the channel's crystal in our DFT code (8 atoms): 44 s on 16 vCPUs (Intel Xeon).", "melt, quench and vibrations of the glass with PET-MAD, 6 runs (107 atoms): 1,843 to 2,151 s each on 4 vCPUs (AMD EPYC).", "r²SCAN relaxation of the glass in our DFT code, 6 runs (107 atoms): 164 to 900 s each on 16 vCPUs (AMD EPYC, Intel Xeon).", "levels of the glass in our DFT code, once with HSE06 and twice with dielectric-dependent PBE0, 6 runs (107 atoms): 231 to 603 s each on 16 vCPUs (AMD EPYC, Intel Xeon).", "melt and quench of the insulator on the channel with PET-MAD, 10 runs (234 atoms): 520 to 1,463 s each on 16 vCPUs (AMD EPYC, Intel Xeon).", "r²SCAN relaxation of the stack in our DFT code, 10 runs (234 atoms): 180 to 473 s each on 16 vCPUs (AMD EPYC, Intel Xeon)."]}